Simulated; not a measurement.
{"formula": "La2In3", "space_group": "Fdd2", "property": "optical response and colour of a metal", "method": {"name": "r²SCAN", "program": "dft", "known_error": "In our tests on 21 metals, its reflectance near 633 nm missed the measured one by 4 percentage points in the median, but by 19 to 28 in copper, TiN and AuAl₂, and in an earlier test by 38 in VN."}, "notes": ["The spectrum is that of independent particles, without local fields or spin–orbit coupling. The free electrons' damping isn't calculated, but taken as 0.1 eV. The transitions between bands are smeared by 0.1 eV, and their lifetimes, which would smooth peaks and dips, are left out.", "A reflectance is a flat surface's at normal incidence, and the colour is that of its mirror reflection in daylight. They and ε are means over polarisations. The film is free-standing and has that mean ε, and the sunlight is AM1.5G. The sphere is far smaller than the wavelength, and a value for a range is a mean over photon energy. The dip is the lowest clear local minimum from 390 to 750 nm, and its place is only rough.", "r²SCAN misplaces the f levels of La, so the transitions from or to them are unreliable.", "The lowest plasmon is taken as the first energy at which ε₁ rises through zero with an ε₂ under 2, or under 5 if that zero is sharp. The strongest peak of energy loss can lie far higher. Over 8 eV ε₁ often grazes zero, so the plasmon can be many eV wide, and another zero could have counted. Its energy hasn't been tested against measurement."], "structure": {"cell": {"a": 11.242, "b": 16.574, "c": 6.414}, "sites": [["La", "16b", 0.0756, 0.1988, 0], ["In", "8a", 0, 0, 0.1702], ["In", "16b", 0.0687, 0.1189, 0.5066]], "relaxed_in": "r²SCAN", "starting_structure": "a guess, made by putting other elements into a known structure and scaling its cell"}, "values": {"unscreened_plasma_energy_of_free_electrons_eV": 2.06, "least_unscreened_plasma_energy_over_polarisations_eV": 1.54, "polarisation_of_plasmon_and_onset": "along c", "lowest_plasmon_eV": 11.57, "interband_onset_eV": null, "reflectance_percent": {"450 nm": 53, "550 nm": 51, "633 nm": 55, "650 nm": 56}, "permittivity_at_633_nm": {"ε1": -1.8, "ε2": 19}, "dip_in_reflectance": {"wavelength_nm": 400, "reflectance_percent": 44}, "interband_ε2": {"0.5 eV": 50, "0.75 eV": 35, "1 eV": 32, "1.25 eV": 32, "1.5 eV": 28, "2 eV": 18, "3 eV": 11, "5 eV": 7.3}, "plasmonic_quality_−ε1/ε2_at_633_nm": 0.1, "colour_CIELAB": {"L*": 77, "a*": 1, "b*": 0, "C*": 2}, "sunlight_absorbed_by_an_opaque_piece_percent": 44, "daylight_through_a_10_nm_film_percent": 25, "width_of_hyperbolic_range_eV": 0.0, "absorption_of_a_small_sphere_in_water_um2_per_um3": {"400 to 700 nm": 17, "700 to 1350 nm": 4.7}, "mean_interband_ε2_from_800_to_2500_nm": 33}, "ground_state": {"method": "r²SCAN", "program": "dft", "energy_above_hull_meV_per_atom": 26, "magnetic_order": "none"}, "notes_on_the_results": {"notes": ["The free electrons' plasma energy is 2.06 eV (2.3 along a, 1.5 along b and 2.3 along c). The plasmon is given for light polarised along c, where the crystal conducts best. That polarisation's ε₁ first rises through zero at 0.52 eV, but with an ε₂ of 45 that is too damped to count as a plasmon. The lowest zero that is sharp, or has little loss, is the plasmon at 11.57 eV.", "For light polarised along c, the ε₂ of the transitions between bands is already over 1 at 0.3 eV, the lowest energy that is looked at, so no onset is given. A clear window, in which it stays under 1 just above the plasmon, is looked for only where the plasmon lies under 5 eV.", "At 633 nm, by axis, ε is −2.0 + 17i along a, −3.8 + 19i along b and 0.19 + 21i along c. Depending on the polarisation, it reflects 53% along a, 57% along b and 54% along c, a contrast of 3 points by the unrounded values.", "The absorption of a small sphere of it in water has no strong, clear peak between 0.5 and 5 eV, but rises to 73 μm² per μm³ by 5 eV. The sphere's plasmon needs ε₁ near −3.5 and a small ε₂.", "From 1.44 eV to 2.04 eV, ε₁ is negative for one polarisation and positive for another, and that is the widest of several such stretches. But to count as hyperbolic it has to be larger in size than ε₂ in both, and no such range is 0.05 eV wide. Within that stretch it comes nearest at 1.67 eV, where ε is −3.4 + 25i along a, −0.74 + 26i along b and 3.7 + 26i along c."]}, "run_times": {"this_property": ["r²SCAN single point with independent-particle optics (10 atoms, 240 k-points, 120-point k-mesh for the optics, 191 bands, k·p interpolation between the k-points): 2.7 min on 4 vCPUs (AMD EPYC)."]}}